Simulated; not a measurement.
{"formula": "RbSrMgBr5", "space_group": "C2/c", "property": "band gap", "method": {"name": "HSE06, without phonons or spin–orbit coupling, but for the values that name the coupling", "program": "dft"}, "notes": ["The change that spin–orbit coupling makes to the gap is from HSE06 made self-consistent with it."], "structure": {"cell": {"a": 9.553, "b": 13.034, "c": 10.387, "beta": 112.65}, "sites": [["Rb", "4e", 0, 0.3551, 0.25], ["Sr", "4a", 0, 0, 0], ["Mg", "4e", 0, 0.6841, 0.25], ["Br", "4e", 0, 0.1017, 0.25], ["Br", "8f", 0.1279, 0.209, 0.6287], ["Br", "8f", 0.1722, 0.4288, 0.9427]], "relaxed_in": "r²SCAN+rVV10", "starting_structure": "a calculated one from the Alexandria database"}, "values": {"band_gap_eV": 5.49, "gap_type": "direct", "valence_top_at": "Γ", "conduction_bottom_at": "Γ", "least_direct_gap_eV": 5.49, "band_gap_with_spin_orbit_eV": 5.37, "least_direct_gap_with_spin_orbit_eV": 5.37}, "ground_state": {"method": "r²SCAN+rVV10", "program": "dft", "energy_above_hull_meV_per_atom": 76, "band_gap_eV": 4.87, "magnetic_order": "none"}, "notes_on_the_results": {"on_the_method": {"known_error": "In our tests on ten ionic halides to which it gave 4 to 6 eV, HSE06 was 1.1 to 2.6 eV narrower than the measured band gap."}}, "run_times": {"this_property": ["HSE06 single point with band energies, 2 runs (16 atoms): 19 s (12 k-points, bands at 4 k-points) and 24 s (9 k-points, bands at 5 k-points) on 16 vCPUs (Intel Xeon).", "r²SCAN+SOC single point with band energies (16 atoms, 12 k-points, with a search for the band edges over many further k-points): 14 s on 16 vCPUs (Intel Xeon).", "HSE06+SOC single point (16 atoms, 9 k-points): 47 s on 16 vCPUs (Intel Xeon).", "r²SCAN single point (16 atoms, 18 k-points): 19 s on 4 vCPUs (Intel Xeon).", "r²SCAN single point (16 atoms, 84 k-points): 12 s on 16 vCPUs (Intel Xeon).", "r²SCAN single point with band energies (16 atoms, 18 k-points, bands at 58 k-points): 19 s on 16 vCPUs (Intel Xeon).", "r²SCAN single point with band energies (16 atoms, 18 k-points, bands at 5 k-points): 20 s on 4 vCPUs (Intel Xeon).", "Together these used 39 vCPU-minutes."]}}